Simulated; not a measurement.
{"formula": "SrCa2Mg", "space_group": "P4/mmm", "property": "Bader charges", "method": {"name": "r²SCAN, with Bader's analysis of the density", "program": "our DFT code", "known_error": "In our tests on over 100 crystals, our DFT code's and VASP's mean charges of an element differed by 0.01 e in the median, and by about 0.3 e at most, in perchlorates, where our DFT code's match a calculation with all the electrons."}, "notes": ["A Bader charge is not an oxidation state: in a salt it's usually smaller, and in an alloy it also counts how the atoms share the space.", "Our own script averages the atoms' charges, and gives any maximum of the density on a bond between two like atoms of a non-metal or metalloid to those atoms.", "Electrons between the atoms, as in an electride, count as an atom's unless the density has a maximum there."], "structure": {"cell": {"a": 4.028, "c": 9.987}, "sites": [["Sr", "1a", 0, 0, 0], ["Ca", "2h", 0.5, 0.5, 0.304], ["Mg", "1b", 0, 0, 0.5]], "relaxed_in": "r²SCAN", "starting_structure": "a calculated one from the Alexandria database"}, "values": {"mean_charges_e": {"Sr": 0.82, "Ca": 0.53, "Mg": -1.89}, "mean_basin_volumes_Å3": {"Sr": 34.6, "Ca": 34.0, "Mg": 59.3}}, "ground_state": {"method": "r²SCAN", "program": "our DFT code", "energy_above_hull_meV_per_atom": 34, "magnetic_order": "none"}, "run_times": {"this_property": ["Our DFT code, r²SCAN single point with Bader charges (4 atoms, 1,280 k-points): 20 s on 4 vCPUs (Intel Xeon)."]}}